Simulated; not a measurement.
{"formula": "GaBO3", "space_group": "R-3c", "property": "relaxed structure and ground state", "method": {"name": "B3LYP", "program": "dft", "in_general": "The crystal is relaxed with density functional theory in a plane-wave PAW code, using B3LYP, a hybrid functional that was fitted to molecules, with a fifth of exact exchange, with spin. DFT starts from a learned potential's guess (PET-MAD or PET-OMat) where that lies near the starting structure, and from the starting structure too where the guess goes far. A few collinear magnetic orders are tried wherever a moment survives, and the relaxation keeps the starting symmetry unless such an order lowers it. All this is at 0 K, for perfectly ordered crystals, without zero-point energy, spin–orbit coupling, a Hubbard U or long-range dispersion forces. Here r²SCAN relaxes each crystal first and searches its magnetic orders. B3LYP then relaxes it again on a coarser k-mesh, and its energy is corrected to the usual mesh by the change that r²SCAN shows between the two. In HSE06, where we tested it, that leaves an error of about 2 meV per atom in an insulator, and up to 20 in a metal. Where both functionals give a crystal no moments and a gap of over 0.15 eV, and r²SCAN shows that the coarser mesh displaces its structure, that is corrected in the same way."}, "structure": {"cell": {"a": 4.599, "c": 14.391}, "sites": [["Ga", "6b", 0, 0, 0], ["B", "6a", 0, 0, 0.25], ["O", "18e", 0.2991, 0, 0.25]], "relaxed_in": "B3LYP", "starting_structure": "a measured one from the Crystallography Open Database", "before_relaxation": {"space_group": "R-3c", "cell": {"a": 4.566, "c": 14.176}, "sites": [["Ga", "6b", 0, 0, 0], ["B", "6a", 0, 0, 0.25], ["O", "18e", 0.302, 0, 0.25]]}}, "values": {"volume_Å3_per_atom": 8.79, "density_g_per_cm3": 4.86, "formation_energy_eV_per_atom": -2.297, "band_gap_eV": 6.19, "least_direct_gap_eV": 6.19, "magnetic_order": "none"}, "measured": ["Measured at 100 K: a = 4.566 Å and c = 14.176 Å (Wang et al., Crystals, 2015; COD 1520321). The relaxed volume is 3.0% larger. In the measured cell, the relaxed fractional coordinates put every atom within 0.02 Å of its measured place."], "notes_on_the_results": {"notes": ["Relaxed GaBO₃: space group R-3c, 10 atoms in the primitive cell, 8.79 Å³ per atom, 4.86 g/cm³", "Neighbours: Ga has 6 O at 2.01 Å [GaO₆ octahedron]. B has 3 O at 1.38 Å. O has 1 B at 1.38 Å and 2 Ga at 2.01 Å. The shortest Ga–Ga distance is 3.58 Å.", "Formation energy: −2.297 eV per atom, from α-Ga (space group Cmce), α-rhombohedral B (space group R-3m) and O₂ molecules.", "Magnetism: no moments.", "r²SCAN had relaxed the crystal to 8.57 Å³ per atom.", "Band gap (B3LYP): 6.19 eV, direct, at Γ. On this structure r²SCAN's gap is 4.68 eV, from a point near k = (0.28, 0.28, 0) to Γ, and its least direct gap is 4.70 eV. Here k is in the reciprocal axes of the conventional cell."]}, "run_times": {"this_calculation": ["r²SCAN single point, 4 runs (10 atoms): from 8 s (50 k-points) to 15 s (448 k-points) on 4 vCPUs, summing to 42 s.", "r²SCAN relaxation (10 atoms, 100 k-points, 5 steps): 7 s on 4 vCPUs (Intel Xeon Platinum 8259CL).", "B3LYP relaxation (10 atoms, 50 k-points, 6 steps): 24 s on 16 vCPUs (Intel Xeon).", "r²SCAN single point with band energies, 2 runs (10 atoms, 100 k-points): 5 s (bands at 14 k-points) and 11 s (bands at 90 k-points) on 4 vCPUs (Intel Xeon).", "B3LYP single point with band energies (10 atoms, 4×4×4 k-mesh, bands at 1 k-point): 10 s on 16 vCPUs (Intel Xeon).", "Together these used 13 vCPU-minutes."]}}